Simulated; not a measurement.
{"formula": "CuGaOS", "space_group": "P2_1/c", "property": "point defect", "of": {"defect": "O vacancy"}, "method": {"name": "HSE06 supercell at one k-point, with the atoms held where r²SCAN left them after a search in PBEsol, and corrected for its size", "program": "VASP 6.6.1, with our DFT code for the band gap and the permittivities, and pydefect 0.10.1 for the correction", "known_error": "Seven anion vacancies' levels were 0.5 eV from measured ones on average."}, "notes": ["The remaining notes are on the crystal's structure and ground state.", "r²SCAN puts Cu's and Ag's filled d levels too high, so such a compound's gap is typically 0.6 to 1.1 eV too narrow, and can close."], "caution": "Some of these results are doubtful; see the notes after them.", "values": {"host_band_gap_eV": 1.34, "stable_charges": [0, -1], "transition_levels": [{"charges": "0/-1", "above_valence_band_eV": 1.27, "below_conduction_band_eV": 0.07}]}, "structure": {"cell": {"a": 8.685, "b": 5.255, "c": 5.884, "beta": 86.36}, "sites": [["Cu", "4e", 0.0231, 0.2452, 0.4938], ["Ga", "4e", 0.3911, 0.0846, 0.6725], ["O", "4e", 0.468, 0.1907, 0.3785], ["S", "4e", 0.1461, 0.5139, 0.2384]], "relaxed_in": "r²SCAN", "starting_structure": "a calculated one from the Open Quantum Materials Database"}, "ground_state": {"method": "r²SCAN", "program": "our DFT code", "energy_above_hull_meV_per_atom": 90, "magnetic_order": "none"}, "notes_on_the_results": {"notes": ["Charges from +2 to −2 were calculated, in a supercell of 64 atoms whose images lie 10.5 Å apart. There, at one mean-value k-point, away from Γ, VASP relaxed twelve defect structures with PBEsol, and then, with r²SCAN, the best at each charge that the defect held. A relaxation stops, often at its first step in the second functional, once it is predicted to gain under 4 meV more in the first or 8 meV in the second, and that gain is counted. One that runs out of steps may have up to 50 meV left. The size correction (after Kumagai and Oba) uses a static permittivity of 8.4 to 11.0 by axis, from our DFT code's perturbation theory with r²SCAN. That functional gives this crystal a direct gap of only 0.44 eV, so the permittivity is a rough one, from a coarse k-mesh that avoids the points of high symmetry.", "VASP then ran HSE06 on three of the defect's structures and on the perfect cell, with the atoms held. Those are the states that were stable in r²SCAN or might become so, and the hybrid hasn't tested any other charge. The valence-band top is the perfect cell's highest level, moved by r²SCAN's step from its k-point to the true top, and the gap of 1.3 eV is HSE06's by our DFT code.", "As the Fermi level rises through the gap, the defect's charge goes from 0 to −1. (0/−1) lies 1.27 eV above the valence-band top and 0.07 eV below the conduction-band bottom. No positive state was found to be stable in the gap.", "Counting from the valence-band top, the study from r²SCAN's energies, in the same gap, has (0/−1) at 1.22 eV.", "At a charge of 0, its 3 nearest Ga (at first 1.85 to 1.91 Å away) move by 0.1 to 0.4 Å inwards. At a charge of −1, with one unpaired electron and 47% of the atoms' spin on two Ga, its 3 nearest Ga (at first 1.85 to 1.91 Å away) move by 0.2 to 0.5 Å inwards.", "The level (0/−1) lies so near the conduction-band bottom that the charge −1 may not be stable."]}, "run_times": {"this_property": ["Our DFT code, r²SCAN single point (16 atoms, 36 k-points): 6 s on 4 vCPUs (AMD EPYC 9R45).", "Our DFT code, HSE06 single point (16 atoms, 75 k-points): 1.7 min on 16 vCPUs (Intel Xeon).", "Our DFT code, r²SCAN single point with band energies (16 atoms, 80 k-points, bands at 4 k-points): 20 s on 4 vCPUs (Intel Xeon).", "Our DFT code, r²SCAN DFPT permittivity and Born charges with their ground state (16 atoms, 32 k-points): 90 s on 16 vCPUs (AMD EPYC).", "Our DFT code, r²SCAN DFPT Γ-point phonons with their ground state (16 atoms, 32 k-points): 19 min on 16 vCPUs (Intel Xeon).", "pydefect, finite-size charge corrections, 13 runs: 2 to 5 s each on 4 vCPUs, summing to 36 s.", "Its runs, timed or not, include those on the perfect crystal, and the semilocal search for the defect's structures."]}}